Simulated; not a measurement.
{"formula": "BaAu2Br8", "space_group": "I422", "property": "electric field gradients and quadrupole couplings", "method": {"name": "r²SCAN+rVV10", "program": "dft", "known_error": "These runs use's own PAW data, which differ from the ground state's."}, "notes": ["The gradients are for atoms at rest. Vzz is the tensor's principal value of largest size. A coupling is the size of eQVzz/h, for the isotope's tabulated quadrupole moment Q (Stone, IAEA, INDC(NDS)-0833, 2021).", "Spin–orbit coupling is left out, which can move the gradients at and beside Au. In our tests it moved some heavy elements' by next to nothing, and Bi's in Bi₂Se₃ by over half."], "caution": "Some of these results are doubtful; see the notes after them.", "structure": {"cell": {"a": 7.421, "c": 13.146}, "sites": [["Ba", "2a", 0, 0, 0], ["Au", "4d", 0, 0.5, 0.25], ["Br", "16k", 0.1549, 0.3185, 0.6208]], "relaxed_in": "r²SCAN+rVV10", "starting_structure": "a calculated one from the Alexandria database"}, "values": {"sites": {"Ba": {"Vzz_1e21_V_per_m2": 4.64, "asymmetry": 0.0, "isotope": "137Ba", "quadrupole_coupling_size_MHz": 26.5, "highest_NQR_line_MHz": 13.2}, "Au": {"Vzz_1e21_V_per_m2": -0.98, "asymmetry": 0.82, "Vzz_axis": "at right angles to c", "isotope": "197Au", "quadrupole_coupling_size_MHz": 13.0, "highest_NQR_line_MHz": 7.2}, "Br": {"Vzz_1e21_V_per_m2": 59.1, "asymmetry": 0.21, "isotope": "79Br", "quadrupole_coupling_size_MHz": 441, "highest_NQR_line_MHz": 222}}}, "ground_state": {"method": "r²SCAN+rVV10", "program": "dft", "energy_above_hull_meV_per_atom": 25, "magnetic_order": "none"}, "notes_on_the_results": {"notes": ["By Löwdin's projections in the DFT code, Au's d orbitals hold 9.36 electrons, and dxy + dx²−y² − (dxz + dyz)/2 − dz² is +0.26, with z along the axis of Vzz. These counts move charge from anions to cations, so they compare only between sites with like neighbours, and to about 0.03 electron. A positive imbalance makes Vzz more positive, but uneven p orbitals, which aren't counted, often outweigh it.", "The gradient at Au is less sure than the known error says. Those of linear gold(I) were 11 to 38% too small, and those of square-planar gold(III) up to 1.9 mm/s off, most of all where the measured one is near zero.", "Where the asymmetry is near 1, Vzz's sign and axis say little.", "The remaining notes are on the crystal's structure and ground state.", "In our tests on compounds of Rh, Ir, Pd, Pt or Au with oxygen or a halogen, so narrow a gap in r²SCAN+rVV10 was typically 45 to 65% narrower than HSE06's, which may itself be too wide."]}, "run_times": {"this_property": ["r²SCAN+rVV10 single point with electric field gradients (11 atoms, 5×5×5 k-mesh): 25 s on 4 vCPUs (Intel Xeon).", "r²SCAN+rVV10 single point (11 atoms, 5×5×5 k-mesh): 45 s on 4 vCPUs (Intel Xeon).", "Together these used 4.7 vCPU-minutes."]}}